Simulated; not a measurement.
{"formula": "MgCuAu4Zn2", "space_group": "R-3m", "property": "electric field gradients and quadrupole couplings", "method": {"name": "r²SCAN", "program": "dft", "known_error": "These runs use's own PAW data, which differ from the ground state's."}, "notes": ["The gradients are for atoms at rest. Vzz is the tensor's principal value of largest size. A coupling is the size of eQVzz/h, for the isotope's tabulated quadrupole moment Q (Stone, IAEA, INDC(NDS)-0833, 2021). A site's number counts its element's sites in the structure's order.", "Spin–orbit coupling is left out, which can move the gradients at and beside Au. In our tests it moved some heavy elements' by next to nothing, and Bi's in Bi₂Se₃ by over half."], "caution": "Some of these results are doubtful; see the notes after them.", "structure": {"cell": {"a": 4.466, "c": 21.815}, "sites": [["Mg", "3a", 0, 0, 0], ["Cu", "3b", 0, 0, 0.5], ["Au", "6c", 0, 0, 0.1277], ["Au", "6c", 0, 0, 0.379], ["Zn", "6c", 0, 0, 0.251]], "relaxed_in": "r²SCAN", "starting_structure": "a calculated one from the Alexandria database"}, "values": {"sites": {"Mg": {"Vzz_1e21_V_per_m2": 0.05, "asymmetry": 0.0, "isotope": "25Mg", "quadrupole_coupling_size_MHz": 0.26, "highest_NQR_line_MHz": 0.078}, "Cu": {"Vzz_1e21_V_per_m2": null}, "Au1": {"Vzz_1e21_V_per_m2": 6.34, "asymmetry": 0.0, "Vzz_axis": "along c (along its bonds to Mg and Zn)", "isotope": "197Au", "quadrupole_coupling_size_MHz": 83.8, "highest_NQR_line_MHz": 41.9}, "Au2": {"Vzz_1e21_V_per_m2": -5.58, "asymmetry": 0.0, "Vzz_axis": "along c (along its bonds to Cu and Zn)", "isotope": "197Au", "quadrupole_coupling_size_MHz": 73.8, "highest_NQR_line_MHz": 36.9}, "Zn": {"Vzz_1e21_V_per_m2": 0.27, "asymmetry": 0.0, "isotope": "67Zn", "quadrupole_coupling_size_MHz": 0.802, "highest_NQR_line_MHz": 0.241}}}, "ground_state": {"method": "r²SCAN", "program": "dft", "energy_above_hull_meV_per_atom": 11, "magnetic_order": "none"}, "notes_on_the_results": {"notes": ["In 10²¹ V/m², Vzz comes out as +0.05 (asymmetry 0.00) at Cu. That isn't given as a value, since it changes much with the k-points.", "At Au1, a coarser mesh of k-points changes the gradient by 6%.", "By Löwdin's projections in the DFT code, Au1's d orbitals hold 9.79 electrons, and dxy + dx²−y² − (dxz + dyz)/2 − dz² is 0.00, with z along the axis of Vzz; Au2's d orbitals hold 9.80 electrons, and dxy + dx²−y² − (dxz + dyz)/2 − dz² is 0.00, with z along the axis of Vzz. These counts move charge from anions to cations, so they compare only between sites with like neighbours, and to about 0.03 electron. A positive imbalance makes Vzz more positive, but uneven p orbitals, which aren't counted, often outweigh it.", "The gradient at Au1 and Au2 is less sure than the known error says. Those of linear gold(I) were 11 to 38% too small, and those of square-planar gold(III) up to 1.9 mm/s off, most of all where the measured one is near zero.", "At Mg and Zn, a coarser mesh of k-points may change the gradient by up to a quarter, or by 0.04 × 10²¹ V/m² where it is small."]}, "run_times": {"this_property": ["r²SCAN single point with electric field gradients (8 atoms, 2,916 k-points): 1.7 min on 4 vCPUs (Intel Xeon).", "r²SCAN single point with electric field gradients on a coarser k-mesh as a check (8 atoms, 1,372 k-points): 22 s on 4 vCPUs (Intel Xeon).", "r²SCAN single point (8 atoms, 864 k-points): 26 s on 4 vCPUs (AMD EPYC).", "Together these used 9.9 vCPU-minutes."]}}